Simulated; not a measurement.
{"formula": "KPbLaCl6", "space_group": "P4_2nm", "property": "electric field gradients and quadrupole couplings", "method": {"name": "r²SCAN+rVV10", "program": "dft", "known_error": "In our tests on 74 crystals, 83 quadrupole couplings of various elements lay typically 10% from the measured ones, and within 25% four times in five, though small ones can be far off."}, "notes": ["The gradients are for atoms at rest. Vzz is the tensor's principal value of largest size. A coupling is the size of eQVzz/h, for the isotope's tabulated quadrupole moment Q (Stone, IAEA, INDC(NDS)-0833, 2021). A site's number counts its element's sites in the structure's order.", "Spin–orbit coupling is left out, which can move the gradients at and beside Pb. In our tests it moved some heavy elements' by next to nothing, and Bi's in Bi₂Se₃ by over half.", "We haven't compared a gradient at Pb with measurement, so the known error doesn't cover it.", "The remaining notes are on the crystal's structure and ground state.", "Without spin–orbit coupling, the gap in r²SCAN+rVV10 of a halide of Tl or Pb is typically about 10% too narrow.", "With spin–orbit coupling a gap in r²SCAN+rVV10 is usually too narrow, so it needn't be nearer the real one than the gap without."], "caution": "Some of these results are doubtful; see the notes after them.", "values": {"sites": {"K": {"Vzz_1e21_V_per_m2": 0.72, "asymmetry": 0.38, "isotope": "39K", "quadrupole_coupling_size_MHz": 1.05, "highest_NQR_line_MHz": 0.537}, "Pb": {"Vzz_1e21_V_per_m2": 4.04, "asymmetry": 0.91}, "La": {"Vzz_1e21_V_per_m2": -4.75, "asymmetry": 1.0, "isotope": "139La", "quadrupole_coupling_size_MHz": 23.6, "highest_NQR_line_MHz": 4.52}, "Cl1": {"Vzz_1e21_V_per_m2": 4.17, "asymmetry": 0.85, "Vzz_axis": "at 60° to its shortest bond (to La)", "isotope": "35Cl", "quadrupole_coupling_size_MHz": 8.24, "highest_NQR_line_MHz": 4.58}, "Cl2": {"Vzz_1e21_V_per_m2": 5.89, "asymmetry": 0.54, "Vzz_axis": "towards a neighbouring Pb", "isotope": "35Cl", "quadrupole_coupling_size_MHz": 11.6, "highest_NQR_line_MHz": 6.09}, "Cl3": {"Vzz_1e21_V_per_m2": 5.82, "asymmetry": 0.55, "Vzz_axis": "at 31° to its shortest bond (to La)", "isotope": "35Cl", "quadrupole_coupling_size_MHz": 11.5, "highest_NQR_line_MHz": 6.03}}}, "structure": {"cell": {"a": 6.754, "c": 13.382}, "sites": [["K", "2a", 0, 0, 0], ["Pb", "2a", 0, 0, 0.3331], ["La", "2a", 0, 0, 0.6661], ["Cl", "4c", 0.1853, 0.1853, 0.5042], ["Cl", "4c", 0.1994, 0.1994, 0.819], ["Cl", "4c", 0.2076, 0.2076, 0.1755]], "relaxed_in": "r²SCAN+rVV10", "starting_structure": "a calculated one from the Alexandria database"}, "ground_state": {"method": "r²SCAN+rVV10", "program": "dft", "energy_above_hull_meV_per_atom": 104, "magnetic_order": "none"}, "notes_on_the_results": {"notes": ["By Löwdin's projections, Cl1's p orbital along the axis of Vzz holds 1.78 electrons, and the two across it 1.87 each on average; Cl2's p orbital along the axis of Vzz holds 1.74 electrons, and the two across it 1.89 each on average; Cl3's p orbital along the axis of Vzz holds 1.75 electrons, and the two across it 1.89 each on average. These counts move charge from anions to cations, so they compare only between sites with like neighbours, and to about 0.03 electron. In our tests an imbalance of under 0.2 electron followed the gradient poorly.", "Where the asymmetry is near 1, Vzz's sign and axis say little."]}, "run_times": {"this_property": ["r²SCAN+rVV10 single point with electric field gradients (18 atoms, 64 k-points): 37 s on 4 vCPUs (Intel Xeon).", "r²SCAN+rVV10 single point (18 atoms, 64 k-points): 43 s on 4 vCPUs (Intel Xeon).", "Together these used 5.3 vCPU-minutes."]}}